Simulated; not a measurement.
{"formula": "Ba2Co5Ge4", "space_group": "C2/m", "property": "magnetic ground state among collinear orders", "method": {"name": "r²SCAN", "program": "dft", "known_error": "On metals of V to Ni other than oxides and halides in our tests, it told rightly whether a magnet has a net moment or is an antiferromagnet in 82 of 96, made strong magnets' net moments 14% too large on average, and gave moments to 13 of 22 that have no magnetic order. Its competing phases and elements may have used any of our builds. Put on one zero, their energies agreed within 0.13 meV per atom in nine of ten, but about one magnetic run in fifty ended in another state."}, "notes": ["The moments are spins alone, and a site's is that within a sphere whose radius is about 0.4 of its atom's shortest bond.", "A label such as Co1 counts that element's sites, in the structure's order.", "r²SCAN puts the magnetic metals Cr, Fe and Co too low in energy beside many of their compounds, so one that has been made can seem unstable, most of all where that element is among its competing phases.", "Plain r²SCAN's moments in the antiferromagnetic metals that we tested were about right where the measured ones are large, but 1 to 2 μB too high where those are about 2 μB or less. Plain r²SCAN also gives moments, small or large, to many metals that have no magnetic order."], "caution": "Some of these results are doubtful; see the notes after them.", "structure": {"cell": {"a": 12.554, "b": 4.049, "c": 9.516, "beta": 117.92}, "sites": [["Ba", "4i", 0.3268, 0, 0.36], ["Co", "2a", 0, 0, 0], ["Co", "4i", 0.1597, 0, 0.9306], ["Co", "4i", 0.4781, 0, 0.8251], ["Ge", "4i", 0.0319, 0, 0.3014], ["Ge", "4i", 0.3447, 0, 0.934]], "relaxed_in": "r²SCAN", "starting_structure": "a guess, made by putting other elements into another crystal's structure, and relaxing or resizing it with learned potentials"}, "values": {"magnetic_order": "antiferromagnetic", "kind_of_order_is_decided_in_this_method": true, "net_moment_μB_per_formula_unit": 0.0, "site_moments_μB": {"Co1": [2.01, -2.01], "Co2": [1.26, -1.26], "Co3": [1.18, -1.18]}, "list_of_orders": [{"order": "parallel spins", "energy_meV_per_magnetic_atom": 0}, {"order": "spins opposed in none of the Co1–Co2 pairs at 2.38 Å, none of the Co1–Co3 pairs at 2.50 Å, none of the Co2–Co2 pairs at 2.93 Å and 1/3 of the Co3–Co3 pairs at 6.48 Å", "energy_meV_per_magnetic_atom": 2.0}, {"order": "the ground state's order (spins opposed in none of the Co1–Co2 pairs at 2.38 Å, half of the Co1–Co3 pairs at 2.50 Å, half of the Co2–Co2 pairs at 2.93 Å and 2/3 of the Co3–Co3 pairs at 6.48 Å)", "energy_meV_per_magnetic_atom": 12.7}, {"order": "spins opposed in all of the Co1–Co2 pairs at 2.38 Å, none of the Co1–Co3 pairs at 2.50 Å, none of the Co2–Co2 pairs at 2.93 Å and 1/3 of the Co3–Co3 pairs at 6.48 Å", "energy_meV_per_magnetic_atom": 33}]}, "ground_state": {"method": "r²SCAN", "program": "dft", "energy_above_hull_meV_per_atom": 76}, "notes_on_the_results": {"notes": ["By their coarse meshes of k-points, the list's energies can be several meV off.", "Spins are parallel out to 2.39 Å, and opposed in half of the Co1–Co3 pairs at 2.55 Å and in half of the Co2–Co3 pairs at 2.86 Å.", "This is the lowest state found from 32 collinear starts. The list's distances and energies, per Co, are from rougher runs with fewer k-points, on the structure relaxed from parallel spins. With the two compared states relaxed and with the full k-points, this state lies 5.6 meV per Co below parallel spins. The list leaves out further states, from +14.8 up.", "In its magnetic order, a distortion strains the crystal by up to 1.0% and shifts atoms by up to 0.03 Å, which is averaged out in the structure that is given."]}}